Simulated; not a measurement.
{"formula": "SiH", "space_group": "P-3m1", "property": "band gap", "method": {"name": "HSE06, without phonons or spin–orbit coupling, but for the values that name the coupling", "program": "dft", "known_error": "In our tests on 150 semiconductors to which it gave 1 to 4 eV, HSE06 missed the measured gap by 0.3 eV on average, and was up to about 1 eV too narrow in ionic ones."}, "notes": ["HSE06's band edges were sought on its k-mesh, at points where the ground state's bands lie at or near their edges, and where its own levels pointed to a narrower gap. So a place that symmetry doesn't fix is usually taken from those bands, and is only rough.", "Coordinates of k are in the reciprocal axes of the conventional cell."], "values": {"band_gap_eV": 2.74, "gap_type": "indirect", "valence_top_at": "A", "conduction_bottom_at": "near k = (0, 0.43, 0.15)", "least_direct_gap_eV": 2.91, "least_direct_gap_at": "Γ", "band_gap_with_spin_orbit_eV": 2.73}, "structure": {"cell": {"a": 3.869, "c": 4.992}, "sites": [["Si", "2d", "1/3", "2/3", 0.0717], ["H", "2d", "1/3", "2/3", 0.3706]], "relaxed_in": "r²SCAN+rVV10", "starting_structure": "a measured one from the Crystallography Open Database"}, "ground_state": {"method": "r²SCAN+rVV10", "program": "dft", "energy_above_hull_meV_per_atom": 49, "band_gap_eV": 2.22, "magnetic_order": "none"}, "notes_on_the_results": {"notes": ["The gap with spin–orbit coupling is HSE06's, less the 0.01 eV that the coupling takes from the gap in r²SCAN on this structure.", "The remaining notes are on the crystal's structure and ground state.", "Its volume ends 6% smaller and its cell's c ends 8% shorter than in the measured structure from which it began. The calculation leaves out thermal and zero-point expansion."]}, "run_times": {"this_property": ["HSE06 single point with band energies (4 atoms, 144 k-points, bands at 2 k-points): 7 s on 16 vCPUs (AMD EPYC).", "r²SCAN single point, 2 runs (4 atoms): 4 s (144 k-points) and 5 s (800 k-points) on 4 vCPUs (AMD EPYC).", "r²SCAN single point with band energies, 2 runs (4 atoms, 144 k-points): 4 s (bands at 34 k-points) and 5 s (bands at 118 k-points) on 4 vCPUs (AMD EPYC).", "r²SCAN+SOC single point with band energies (4 atoms, 144 k-points, with a search for the band edges over many further k-points): 4 s on 4 vCPUs (AMD EPYC).", "Together these used 3.3 vCPU-minutes.", "Of these, the runs added for a study of the band edges with spin–orbit coupling (methods run: r²SCAN, r²SCAN+SOC) used 88 vCPU-seconds.", "A calculation may also rest on runs that weren't added for it."]}}